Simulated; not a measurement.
{"formula": "Li2ZnSnSe4", "space_group": "Pc", "property": "relaxed structure and ground state", "method": {"name": "revPBE+D3", "program": "dft", "in_general": "The crystal is relaxed with density functional theory in a plane-wave PAW code, using revPBE+D3, with spin. That is revPBE, a GGA functional, with the D3(BJ) correction for dispersion forces. DFT starts from a learned potential's guess (PET-MAD or PET-OMat) where that lies near the starting structure, and from the starting structure too where the guess goes far. A few collinear magnetic orders are tried wherever a moment survives, and the relaxation keeps the starting symmetry unless such an order lowers it. All this is at 0 K, for perfectly ordered crystals, without zero-point energy, spin–orbit coupling or a Hubbard U."}, "structure": {"cell": {"a": 6.635, "b": 6.961, "c": 10.509, "beta": 129.04}, "sites": [["Li", "2a", 0, 0.159, 0], ["Li", "2a", 0.2526, 0.3352, 0.756], ["Zn", "2a", 0.7466, 0.3279, 0.251], ["Sn", "2a", 0.4984, 0.1697, 0.5021], ["Se", "2a", 0.1155, 0.178, 0.5034], ["Se", "2a", 0.3709, 0.3333, 0.2445], ["Se", "2a", 0.63, 0.1739, 0.0035], ["Se", "2a", 0.881, 0.341, 0.7572]], "relaxed_in": "revPBE+D3", "starting_structure": "a measured one from the Crystallography Open Database", "before_relaxation": {"space_group": "Pc", "cell": {"a": 6.685, "b": 7.03, "c": 10.671, "beta": 128.74}, "sites": [["Li", "2a", 0, 0.159, 0], ["Li", "2a", 0.262, 0.3307, 0.766], ["Zn", "2a", 0.7396, 0.3249, 0.248], ["Sn", "2a", 0.4905, 0.1733, 0.4991], ["Se", "2a", 0.1115, 0.1819, 0.4969], ["Se", "2a", 0.3713, 0.329, 0.2493], ["Se", "2a", 0.6181, 0.165, 0.0036], ["Se", "2a", 0.8616, 0.343, 0.7473]]}}, "values": {"volume_Å3_per_atom": 23.56, "density_g_per_cm3": 4.53, "formation_energy_eV_per_atom": -0.776, "band_gap_eV": 1.71, "least_direct_gap_eV": 1.71, "magnetic_order": "none"}, "measured": ["Measured at an unlisted temperature: a = 6.685 Å, b = 7.030 Å, c = 10.671 Å and β = 128.74° (Zhang et al., Dalton Transactions, 2015; COD 7035178). The relaxed volume is 3.6% smaller. In the measured cell, the relaxed fractional coordinates put every atom within 0.10 Å of its measured place."], "notes_on_the_results": {"notes": ["Relaxed Li₂ZnSnSe₄: space group Pc, 16 atoms in the primitive cell, 23.56 Å³ per atom, 4.53 g/cm³", "Neighbours: Li1 and Li2 have 4 Se at 2.46 to 2.49 Å [LiSe₄ tetrahedron, angles 106 to 113°]. Zn has 4 Se (2 at 2.44, 1 at 2.45 and 1 at 2.46 Å) [ZnSe₄ tetrahedron, angles 106 to 113°]. Sn has 4 Se (2 at 2.54 and 2 at 2.55 Å) [SnSe₄ tetrahedron]. Se1, Se2, Se3 and Se4 have 1 Zn at 2.44 to 2.46 Å, 2 Li at 2.46 to 2.49 Å and 1 Sn at 2.54 to 2.55 Å. The shortest Li–Zn distance is 3.95 Å and Li–Sn 3.99 Å.", "Formation energy: −0.776 eV per atom, from bcc Li (space group Im-3m), hcp Zn (space group P6_3/mmc), white Sn (space group I4_1/amd; revPBE+D3 puts this form 96 meV per atom lower than grey Sn) and trigonal Se (space group P3_121).", "Magnetism: no moments survive from a start with parallel spins.", "Band gap (revPBE+D3): 1.71 eV, direct, at Γ."]}, "run_times": {"this_calculation": ["revPBE+D3 single point, 2 runs (16 atoms): 21 s (36 k-points, spin-polarised) and 24 s (96 k-points) on 4 vCPUs (AMD EPYC).", "revPBE+D3 relaxation (16 atoms, 36 k-points, 6 steps): 18 s on 16 vCPUs (AMD EPYC).", "revPBE+D3 single point with band energies (16 atoms, 36 k-points, bands at 84 k-points): 39 s on 16 vCPUs (AMD EPYC).", "revPBE+D3 single point with band energies (16 atoms, 36 k-points, bands at 15 k-points): 35 s on 4 vCPUs (Intel Xeon).", "s-dftd3, D3 dispersion energies at several volumes (16 atoms): 2 s on 4 vCPUs (AMD EPYC).", "Together these used 21 vCPU-minutes."]}}